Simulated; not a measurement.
{"formula": "SrCu4Al6", "space_group": "P-6m2", "property": "orbital make-up of the electronic states", "method": {"name": "r²SCAN, with Löwdin's projections of the states", "program": "our DFT code", "known_error": "In our tests on 61 crystals, our DFT code and VASP agreed within 0.05 eV on a centre and 1 point on a share nine times in ten, but another choice of orbitals often changes a share by 10 to 60% of itself, and typically moves a centre by 0.1 eV, or by 0.3 for an early metal's d and 0.7 for a metal's p."}, "notes": ["Our DFT code projects the states on free atoms' orbitals, made orthogonal by Löwdin's method, and our own script averages over energy, so counts and shares are approximate.", "A shell's centre is the mean energy of the middle 80% of its filled states, over all its element's atoms, and its marks are the means around their 10% and 90% points. Its count includes its share of the bonds, so a formally empty shell has one too.", "Energies are from the Fermi level, and states are counted down to −12 eV, or −17 for Al 3p. A shell may have gaps between its marks, so its centre is a mean and needn't be a level. Weight in a distant band can pull a mark far out, and the centre too.", "Densities of states are of both spins, and are converged to about 5%, except beside narrow peaks and in dips. Those at the Fermi level are averaged over about 0.1 eV, so beside a steep edge they take in its tail.", "The rest of the states lies in shells that aren't named, such as most elements' outer s, or in no orbital, as between the atoms. Most metals' empty p shells aren't projected on, so their neighbours' counts and shares take in part of that weight.", "The empty d shell of Sr is projected on for the shares, and not for the counts.", "The d shell of Sr is wide enough to take in part of the neighbours' states, so its weight at the Fermi level can be too high."], "values": {"filled_shells": {"Cu 3d": {"electrons_per_atom": 9.7, "centre_eV": -3.95, "lower_mark_eV": -5.0, "upper_mark_eV": -3.0}, "Al 3p": {"electrons_per_atom": 2.4, "centre_eV": -3.72, "lower_mark_eV": -7.9, "upper_mark_eV": -0.8}}, "states_at_the_fermi_level_per_eV_per_atom": 0.24, "mean_states_per_eV_per_atom_in_ranges_from_the_fermi_level": {"−1.5 to 0 eV": 0.31, "−0.3 to 0 eV": 0.26, "0 to 0.3 eV": 0.22, "0 to 1.5 eV": 0.25}, "shares_at_the_fermi_level_percent": {"Al 3p": 52, "Sr 4d": 12, "Cu 3d": 9, "the rest": 27}, "states_at_the_fermi_level_per_eV_per_atom_of_its_element": {"Sr 4d": 0.33, "Cu 3d": 0.057, "Al 3p": 0.23}}, "structure": {"cell": {"a": 7.082, "c": 4.043}, "sites": [["Sr", "1a", 0, 0, 0], ["Cu", "1c", "1/3", "2/3", 0], ["Cu", "3k", 0.7887, 0.2113, 0.5], ["Al", "3j", 0.5346, 0.4654, 0], ["Al", "3k", 0.2035, 0.7965, 0.5]], "relaxed_in": "r²SCAN", "starting_structure": "a calculated one from the Alexandria database"}, "ground_state": {"method": "r²SCAN", "program": "our DFT code", "energy_above_hull_meV_per_atom": 38, "magnetic_order": "none"}, "notes_on_the_results": {"notes": ["Within 1.5 eV of the Fermi level the density of states, per eV and atom and averaged over about 0.1 eV, is highest (0.43) at the lower end of that range. Within 1.5 eV of the Fermi level it is lowest (0.22) at +0.30 eV."]}, "run_times": {"this_property": ["Our DFT code, r²SCAN single point with density of states, 2 runs (11 atoms, 324 k-points, 1,936-point k-mesh for the density of states): 21 to 24 s each on 16 vCPUs (AMD EPYC).", "Of these, the runs added for the analysis of the shells (methods run: r²SCAN) used 6.4 vCPU-minutes.", "Of these, the runs added for the analysis of the Fermi level (methods run: r²SCAN) used 5.6 vCPU-minutes.", "A calculation may also rest on runs that weren't added for it."]}}